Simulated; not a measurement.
{"formula": "Nb3S4", "space_group": "P6_3/m", "property": "lattice thermal conductivity", "of": {"temperature_K": 300}, "method": {"name": "the phonons' Boltzmann equation with three-phonon, four-phonon and isotope scattering but none by electrons, and wave-like tunnelling between branches, on forces from r²SCAN", "program": "The DFT code, phono3py 4.13 and FourPhonon 1.3, with our own scripts for the force constants", "known_error": "In our test on six metals, against the lattice's part in published calculations that have the electrons' scattering, three came within 15% and three were about 2 to 4 times too high, and four carbides and nitrides that we checked for their high values were 4 to 9 times too high."}, "notes": ["The conductivity is a mean over directions, for the perfect lattice as it is at 0 K, whether or not that survives to this temperature.", "The force constants were fitted to the forces in 86 randomly displaced supercells, without the long-range forces of Born charges, which need a gap.", "In r²SCAN the crystal has no gap, or one of under 0.1 eV. Heat that electrons carry, which is most of a good metal's, is left out, and so is their scattering of phonons. In our test, InAs, InSb and black phosphorus, whose calculated gaps are under 0.1 eV, came within 13% of their measured conductivities. Cu, TiC and θ-TaN came within 15% of the lattice's part in published calculations that have that scattering, but W was 4 times as high. Al was about 2 to 3.5 times as high as published even without it.", "The strongest bonds set the cubic forces' share, which says little of a loosely held atom.", "The carriers' medians are weighted by the heat that each mode carries, and that of the free path needn't be the product of the other two. These medians follow whichever modes still carry the heat, so more scattering can raise them.", "The carriers' speed along a direction is only its part that way, and the figures that name no direction are of the mean.", "Branches are counted from the lowest at each wavevector.", "The phonons' mesh has 425 wavevectors, and a listed mode's share of the heat is that of all its equivalent wavevectors together. The modes nearest Γ also stand for the longer waves that the mesh misses, so their shares, and those of the lowest frequencies, depend on the mesh.", "Tunnelling between branches is in the conductivity, and is left out of the shares of the heat and of the medians. Tunnelling isn't calculated again for any figure in grains, with one isotope or without four-phonon scattering.", "The grains' walls are taken to scatter every phonon.", "The heat capacity and the diffusivity too are the vibrations' alone.", "The supercells' electrons are smeared by 0.2 eV, which weakens any anomaly that comes from the Fermi surface.", "Wavevectors q are in the reciprocal axes of the conventional cell."], "caution": "Some of these results are doubtful; see the notes after them.", "structure": {"cell": {"a": 9.648, "c": 3.385}, "sites": [["Nb", "6h", 0.4852, 0.1117, 0.25], ["S", "2c", "1/3", "2/3", 0.25], ["S", "6h", 0.3461, 0.2882, 0.25]], "relaxed_in": "r²SCAN", "starting_structure": "a calculated one from the Materials Project"}, "values": {"conductivity_W_per_m_K": 8.2, "conductivity_by_axis_W_per_m_K": {"a": 5.3, "b": 5.3, "c": 14}, "isotopically_pure_conductivity_W_per_m_K": 8.3, "conductivity_in_100_nm_grains_W_per_m_K": 5.4, "lattice_thermal_diffusivity_mm2_per_s": 4.4, "isochoric_heat_capacity_MJ_per_m3_K": 1.86, "heat_carriers": {"median_free_path_nm": 41, "median_speed_km_per_s": 2.8, "median_lifetime_ps": 15, "percent_of_heat_capacity_that_carries_half_the_heat": 2.3}, "heat_carriers_along_the_best_direction": {"median_speed_km_per_s": 2.2, "median_lifetime_ps": 13, "percent_of_heat_capacity_that_carries_half_the_heat": 2.4}, "heat_carriers_along_the_worst_direction": {"median_speed_km_per_s": 2.1, "median_lifetime_ps": 20, "percent_of_heat_capacity_that_carries_half_the_heat": 0.47}, "frequency_below_which_heat_is_carried_cm-1": {"50%": 79, "90%": 142}, "percent_of_heat_by_frequency_cm-1": {"0 to 40": 15, "40 to 60": 23, "60 to 80": 13, "80 to 100": 13, "100 to 120": 16, "120 to 140": 9, "140 to 160": 4, "160 to 180": 3, "over 180": 4}, "percent_of_heat_by_branch": {"1": 23, "2": 20, "3": 22, "4": 9, "5": 7, "6": 5, "7 to 42": 13}, "modes_that_carry_the_most_heat": [{"branch": 3, "at": "q = (1/5, 0, 0)", "equivalent_wavevectors": 6, "frequency_cm-1": 42, "speed_km_per_s": 5.0, "lifetime_ps": 38, "percent_of_heat": 4.9}, {"branch": 3, "at": "q = (1/5, 0, 1/17)", "equivalent_wavevectors": 12, "frequency_cm-1": 56, "speed_km_per_s": 5.2, "lifetime_ps": 20, "percent_of_heat": 4.6}, {"branch": 1, "at": "q = (1/5, 0, 1/17)", "equivalent_wavevectors": 12, "frequency_cm-1": 30, "speed_km_per_s": 3.1, "lifetime_ps": 48, "percent_of_heat": 4.0}, {"branch": 2, "at": "q = (1/5, 0, 1/17)", "equivalent_wavevectors": 12, "frequency_cm-1": 32, "speed_km_per_s": 3.2, "lifetime_ps": 34, "percent_of_heat": 2.9}, {"branch": 1, "at": "q = (1/5, 0, 0)", "equivalent_wavevectors": 6, "frequency_cm-1": 24, "speed_km_per_s": 2.8, "lifetime_ps": 52, "percent_of_heat": 2.1}, {"branch": 3, "at": "q = (0, 0, 1/17)", "equivalent_wavevectors": 2, "frequency_cm-1": 32, "speed_km_per_s": 5.7, "lifetime_ps": 53, "percent_of_heat": 2.1}, {"branch": 1, "at": "q = (1/5, 0, 2/17)", "equivalent_wavevectors": 12, "frequency_cm-1": 43, "speed_km_per_s": 3.2, "lifetime_ps": 27, "percent_of_heat": 1.9}, {"branch": 2, "at": "q = (1/5, 0, 0)", "equivalent_wavevectors": 6, "frequency_cm-1": 29, "speed_km_per_s": 3.6, "lifetime_ps": 26, "percent_of_heat": 1.8}], "heat_capacity_weighted_anharmonic_linewidth_percent_of_frequency": 0.74, "cubic_forces_at_classical_thermal_displacements_percent_of_harmonic": 15, "four_phonon_percent_of_heat_carrying_phonons_scattering": 3, "tunnelling_percent_of_conductivity": 2}, "ground_state": {"method": "r²SCAN", "program": "dft", "energy_above_hull_meV_per_atom": 0, "magnetic_order": "none"}, "notes_on_the_results": {"notes": ["Its phonons live so long that scattering by electrons, which is left out, may well dominate. So the conductivity may be several times too high, and fall too fast with temperature.", "The conductivity would be 3% higher without four-phonon scattering, and 1% lower in the relaxation-time approximation.", "Our own correction for the longest sound waves, which phono3py's mesh samples poorly, gives 10% of the conductivity.", "A separate calculation of its harmonic spectrum, by frozen waves, found no imaginary mode at its own wavevectors."]}, "run_times": {"this_property": ["Drawing of randomly displaced supercells: 2 s on 4 vCPUs (Intel Xeon).", "r²SCAN single point, 90 runs: from 15 s (42 atoms, 24 k-points) to 2.1 min (70 atoms, 32 k-points) on 16 vCPUs, summing to 86 min.", "phono3py and FourPhonon, phonon Boltzmann transport with three-phonon scattering and randomly sampled four-phonon processes, after a fit of force constants to given forces (14 atoms, 425 three-phonon q-points): 1.8 min on 16 vCPUs (Intel Xeon).", "Together these used 24 vCPU-hours."]}}